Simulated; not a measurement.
{"formula": "NbVMn2", "space_group": "P4/mmm", "property": "magnetic moments under pressure", "method": {"name": "r²SCAN, from cells of slightly less and more volume with the shape and atoms relaxed, at 0 K", "program": "dft", "known_error": "In our tests of r²SCAN on three strongly magnetic metals, the net moment's fall with pressure was within 12% of the measured one in two of them, but three times too small in YFe₂, and in 29 crystals whose d ln m/d ln V was 1 or more, another meta-GGA found no magnetic order in half, and typically differed by a factor of two in the rest."}, "notes": ["r²SCAN can give V, Cr or Mn moments that are too large, or that the real metal lacks, and may then make it far too soft. In one test, on ten metals in which a third or more of the atoms were of those elements and had at least 1 μB, three bulk moduli were 24 to 43% below the measured ones, and the rest within 18%.", "The remaining notes are on the crystal's structure and ground state.", "r²SCAN can give a metal moments that are too large, or that the real one lacks, and can choose the wrong order."], "structure": {"cell": {"a": 3.052, "c": 6.206}, "sites": [["Nb", "1a", 0, 0, 0], ["V", "1b", 0, 0, 0.5], ["Mn", "2h", 0.5, 0.5, 0.2629]], "relaxed_in": "r²SCAN", "starting_structure": "a calculated one from the Alexandria database"}, "values": {"log_moment_slope_with_log_volume": 2.29, "hydrostatic_bulk_modulus_GPa": 84.4}, "ground_state": {"method": "r²SCAN", "program": "dft", "energy_above_hull_meV_per_atom": 85, "magnetic_order": "ferrimagnetic"}, "notes_on_the_results": {"notes": ["With 2% less and more volume (steps of 0.02 in ln V), and the shape and atoms relaxed, in the same magnetic order, the pressure changes by +1.71 and −1.67 GPa, which is a bulk modulus of 84.4 GPa. Each 1% of volume changes a by 0.35% and c by 0.31%.", "The integral of the spin density's size, which is 2.37 μB per atom, changes by −4.83% when squeezed and by +4.33% when stretched, so d ln m/d ln V is 2.29. The net moment changes by −0.075 and +0.072 μB per formula unit."]}, "run_times": {"this_property": ["r²SCAN relaxation in a fixed cell, 5 runs (4 atoms, 3,584 k-points, spin-polarised): from 12 s (1 step) to 30 s (3 steps) on 16 vCPUs (Intel Xeon), summing to 90 s."]}}